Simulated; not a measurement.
{"formula": "Rb3Pu2TiSe6", "space_group": "C2/m", "property": "orbital make-up of the electronic states", "method": {"name": "r²SCAN+rVV10, with Löwdin's projections of the states", "program": "our DFT code", "known_error": "In our tests on 61 crystals, our DFT code and VASP agreed within 0.05 eV on a centre and 1 point on a share nine times in ten, but another choice of orbitals often changes a share by 10 to 60% of itself, and typically moves a centre by 0.1 eV, or by 0.3 for an early metal's d and 0.7 for a metal's p."}, "notes": ["Our DFT code projects the states on free atoms' orbitals, made orthogonal by Löwdin's method, and our own script averages over energy, so counts and shares are approximate.", "A shell's centre is the mean energy of the middle 80% of its filled states, over all its element's atoms, and its marks are the means around their 10% and 90% points. Its count includes its share of the bonds, so a formally empty shell has one too.", "Energies are from the valence-band top, and states are counted down to −12 eV, or −17 for Rb 4p, Pu 6d, Ti 3d and Se 4p. A shell may have gaps between its marks, so its centre is a mean and needn't be a level. Weight in a distant band can pull a mark far out, and the centre too.", "In reality the 5f states of Pu are much changed by spin–orbit coupling and by correlation, which are left out, so their figures are only a rough guide.", "The shares of the highest filled and the lowest empty state are means over any states that are degenerate with them. Those within 0.3 eV can differ, since a flatter band nearby can outweigh that state.", "The rest of the states lies in shells that aren't named, such as most elements' outer s, or in no orbital, as between the atoms. Most metals' empty p shells aren't projected on, so their neighbours' counts and shares take in part of that weight.", "The d shell of Pu is wide enough to take in part of the neighbours' states, so its weight in the filled states can be too high.", "These states are calculated without spin–orbit coupling, which would split Rb 4p and Se 4p.", "The remaining notes are on the crystal's structure and ground state.", "A partly filled 5f shell has several states in r²SCAN, and a calculation can end in one that is up to 0.1 eV per atom above the lowest, with another gap and another ranking of the magnetic orders.", "r²SCAN puts the filled 5f levels of plutonium too high and the empty ones too low, so the real gap may be much wider than r²SCAN's.", "r²SCAN+rVV10 can choose the wrong magnetic order, or give one to a crystal that really has none."], "caution": "The crystal's structure or ground state is in some doubt; see the notes after the results.", "structure": {"cell": {"a": 7.197, "b": 12.591, "c": 8.22, "beta": 107.36}, "sites": [["Rb", "2a", 0, 0, 0], ["Rb", "4g", 0, 0.3272, 0], ["Pu", "4h", 0, 0.1656, 0.5], ["Ti", "2d", 0, 0.5, 0.5], ["Se", "4i", 0.2521, 0, 0.6971], ["Se", "8j", 0.2184, 0.3461, 0.6916]], "relaxed_in": "r²SCAN+rVV10", "starting_structure": "a calculated one from the Alexandria database"}, "values": {"filled_shells": {"Rb 4p": {"electrons_per_atom": 6.0, "centre_eV": -11.88, "lower_mark_eV": -12.4, "upper_mark_eV": -11.7}, "Pu 6d": {"electrons_per_atom": 2.0, "centre_eV": null, "lower_mark_eV": null, "upper_mark_eV": -2.2}, "Pu 5f": {"electrons_per_atom": 5.3, "centre_eV": -0.95, "lower_mark_eV": -2.2, "upper_mark_eV": -0.4}, "Ti 3d": {"electrons_per_atom": 2.6, "centre_eV": -2.14, "lower_mark_eV": -4.9, "upper_mark_eV": -0.1}, "Se 4p": {"electrons_per_atom": 4.8, "centre_eV": -2.84, "lower_mark_eV": -4.1, "upper_mark_eV": -1.8}}, "shares_within_0.3_eV_of_the_valence_band_top_percent": {"Ti 3d": 63, "Pu 5f": 17, "Se 4p": 14, "Pu 6d": 3, "the rest": 3}, "shares_within_0.3_eV_of_the_conduction_band_bottom_percent": {"Pu 5f": 65, "Ti 3d": 24, "Se 4p": 4, "Pu 6d": 4, "the rest": 3}, "shares_of_the_highest_filled_state_percent": {"Ti 3d": 50, "Se 4p": 24, "Pu 5f": 22, "Pu 6d": 2, "the rest": 2}, "shares_of_the_lowest_empty_state_percent": {"Ti 3d": 63, "Pu 6d": 19, "Se 4p": 6, "Pu 5f": 2, "the rest": 10}, "other_spins_edge_below_the_valence_band_top_eV": 1.41, "other_spins_edge_above_the_conduction_band_bottom_eV": 0.65, "top_and_bottom_have_opposite_spins": false}, "ground_state": {"method": "r²SCAN+rVV10", "program": "our DFT code", "energy_above_hull_meV_per_atom": 37, "magnetic_order": "ferromagnetic", "kind_of_order_is_decided_in_this_method": false}, "notes_on_the_results": {"notes": ["Part of Pu 6d lies far down, among the s bands, which pull its lower mark down to −13.1 eV, and can pull its centre too, which comes out at −4.90 eV, so neither is given as a value.", "The highest energy at which Rb 4p holds most of the states is −11.44 eV, and the next band begins 6.65 eV above that.", "The remaining notes are on the crystal's structure and ground state.", "The ground state's moments on plutonium are the spins alone, without the orbital moments that spin–orbit coupling brings. The real moments on plutonium, and their order, may be quite different, or they may vanish.", "The magnetic order is undecided, since the lowest states are too close to rank with confidence.", "The gap depends on the order: in r²SCAN+rVV10 and on the same k-points, another state, with opposed spins and no net moment, has a gap that is 0.07 eV wider."]}, "run_times": {"this_property": ["Our DFT code, r²SCAN+rVV10 single point with density of states (12 atoms, 100 k-points, 567-point k-mesh for the density of states, spin-polarised): 2.9 min on 16 vCPUs (Intel Xeon)."]}}